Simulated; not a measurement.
{"formula": "Ti4CuAuN2", "space_group": "P-6m2", "property": "electric field gradients and quadrupole couplings", "method": {"name": "r²SCAN", "program": "dft", "known_error": "These runs use's own PAW data, which differ from the ground state's."}, "notes": ["The gradients are for atoms at rest. Vzz is the tensor's principal value of largest size. A coupling is the size of eQVzz/h, for the isotope's tabulated quadrupole moment Q (Stone, IAEA, INDC(NDS)-0833, 2021). A site's number counts its element's sites in the structure's order.", "Spin–orbit coupling is left out, which can move the gradients at and beside Au. In our tests it moved some heavy elements' by next to nothing, and Bi's in Bi₂Se₃ by over half."], "caution": "Some of these results are doubtful; see the notes after them.", "values": {"sites": {"Ti1": {"Vzz_1e21_V_per_m2": 1.58, "asymmetry": 0.0, "isotope": "49Ti", "quadrupole_coupling_size_MHz": 9.44, "highest_NQR_line_MHz": 2.02}, "Ti2": {"Vzz_1e21_V_per_m2": 1.88, "asymmetry": 0.0, "isotope": "49Ti", "quadrupole_coupling_size_MHz": 11.2, "highest_NQR_line_MHz": 2.41}, "Cu": {"Vzz_1e21_V_per_m2": -7.06, "asymmetry": 0.0, "isotope": "63Cu", "quadrupole_coupling_size_MHz": 37.5, "highest_NQR_line_MHz": 18.8}, "Au": {"Vzz_1e21_V_per_m2": -34.6, "asymmetry": 0.0, "Vzz_axis": "along c", "isotope": "197Au", "quadrupole_coupling_size_MHz": 457, "highest_NQR_line_MHz": 229}, "N": {"Vzz_1e21_V_per_m2": -0.21, "asymmetry": 0.0, "isotope": "14N", "quadrupole_coupling_size_MHz": 0.102, "highest_NQR_line_MHz": 0.076}}}, "structure": {"cell": {"a": 2.993, "c": 13.263}, "sites": [["Ti", "2g", 0, 0, 0.33], ["Ti", "2h", "1/3", "2/3", 0.157], ["Cu", "1a", 0, 0, 0], ["Au", "1d", "1/3", "2/3", 0.5], ["N", "2i", "2/3", "1/3", 0.2441]], "relaxed_in": "r²SCAN", "starting_structure": "a calculated one from the Open Quantum Materials Database"}, "ground_state": {"method": "r²SCAN", "program": "dft", "energy_above_hull_meV_per_atom": 103, "magnetic_order": "none"}, "notes_on_the_results": {"notes": ["By Löwdin's projections in the DFT code, Au's d orbitals hold 9.59 electrons, and dxy + dx²−y² − (dxz + dyz)/2 − dz² is +0.08, with z along the axis of Vzz. These counts move charge from anions to cations, so they compare only between sites with like neighbours, and to about 0.03 electron. A positive imbalance makes Vzz more positive, but uneven p orbitals, which aren't counted, often outweigh it.", "The gradient at Au is less sure than the known error says. Those of linear gold(I) were 11 to 38% too small, and those of square-planar gold(III) up to 1.9 mm/s off, most of all where the measured one is near zero.", "At Ti1, Ti2, Cu and N, a coarser mesh of k-points may change the gradient by up to a quarter, or by 0.04 × 10²¹ V/m² where it is small."]}, "run_times": {"this_property": ["r²SCAN single point with electric field gradients (8 atoms, 5,103 k-points): 3.2 min on 4 vCPUs (Intel Xeon).", "r²SCAN single point with electric field gradients on a coarser k-mesh as a check (8 atoms, 2,205 k-points): 45 s on 4 vCPUs (Intel Xeon).", "r²SCAN single point (8 atoms, 1,156 k-points): 43 s on 4 vCPUs (Intel Xeon).", "Together these used 19 vCPU-minutes."]}}